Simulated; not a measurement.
{"formula": "Tl3GdBr6", "space_group": "C2", "property": "Mössbauer parameters", "of": {"nucleus": "155Gd"}, "method": {"name": "r²SCAN+rVV10", "program": "dft", "known_error": "In our tests its isomer shifts missed 17 measured ones by 0.02 mm/s on average, of a range of 0.7."}, "notes": ["The parameters are for atoms at rest. Velocities are for the γ ray of 86.5 keV. The coupling is eQVzz, for the ground level's tabulated quadrupole moment Q of +1270 mb (Stone, IAEA, INDC(NDS)-0833, 2021).", "The isomer shift is against a source in SmPd₃, from the density at the nucleus by a straight line that is fitted to the measured shifts of 17 sites. Thirteen of those sites are in closely related silicides, and none is in an oxide. In our tests on three metals, Vzz was 0.4 to 1.6 times the measured one.", "Spin–orbit coupling is left out, which can move the gradients at and beside Tl and Gd. In our tests it moved some heavy elements' by next to nothing, and Bi's in Bi₂Se₃ by over half.", "The gradients are those of the magnetic state, whose order, uneven filling of the orbitals or slight distortion can give a site a gradient or an asymmetry that the structure's symmetry forbids.", "Where the asymmetry is near 1, the signs and Vzz's axis say little.", "The remaining notes are on the crystal's structure and ground state.", "Without spin–orbit coupling, the gap in r²SCAN+rVV10 of a halide of Tl or Pb is typically about 10% too narrow.", "With spin–orbit coupling a gap in r²SCAN+rVV10 is usually too narrow, so it needn't be nearer the real one than the gap without.", "r²SCAN+rVV10 can choose the wrong magnetic order, or give one to a crystal that really has none."], "caution": "The crystal's structure or ground state is in some doubt; see the notes after the results.", "values": {"sites": {"Gd": {"isomer_shift_mm_per_s": 0.53, "quadrupole_coupling_mm_per_s": 0.45, "Vzz_1e21_V_per_m2": 1.03, "asymmetry": 0.82, "Vzz_axis": "at 60° to its shortest bond (to Br)"}}}, "structure": {"cell": {"a": 8.029, "b": 13.914, "c": 7.384, "beta": 112.96}, "sites": [["Tl", "2a", 0, 0, 0], ["Tl", "2a", 0, 0.3323, 0], ["Tl", "2b", 0, 0.8444, 0.5], ["Gd", "2a", 0, 0.662, 0], ["Br", "4c", 0.2058, 0.6631, 0.7629], ["Br", "4c", 0.2334, 0.8066, 0.2372], ["Br", "4c", 0.2297, 0.52, 0.2436]], "relaxed_in": "r²SCAN+rVV10", "starting_structure": "a calculated one, made by putting other elements into a structure from the Materials Project or the Crystallography Open Database and relaxing it with the learned potential PET-OMat"}, "ground_state": {"method": "r²SCAN+rVV10", "program": "dft", "energy_above_hull_meV_per_atom": 73, "magnetic_order": "ferromagnetic", "kind_of_order_is_decided_in_this_method": false}, "notes_on_the_results": {"notes": ["No hyperfine field is given, since in our tests at Eu and Gd its contact part was 3 to 8 times the whole measured field.", "The remaining notes are on the crystal's structure and ground state.", "Another structure of this formula, one built by analogy with a form of Tl₃YBr₆, in space group P2_1/c, lies 37 meV per atom below the crystal.", "The magnetic order is undecided, since the lowest states are too close to rank with confidence. The spins lie 7.4 Å or more apart and hardly couple, so they would be paramagnetic at all but the lowest temperatures."]}, "run_times": {"this_property": ["r²SCAN+rVV10 single point with electric field gradients (10 atoms, 120 k-points, spin-polarised): 52 s on 16 vCPUs (AMD EPYC)."]}}